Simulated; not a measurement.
{"formula": "Ca4PrO(BO3)3", "space_group": "Cm", "property": "the electronic and static permittivities, Born charges and optical vibrations at Γ", "method": {"name": "the dielectric response, starting from the crystal as relaxed in PBE", "program": "our DFT code", "run_in": "PBE", "as_run": ["Our DFT code calculated the response to a field and the vibrations at Γ by perturbation theory in PBE, for the relaxed crystal."], "by_quantity": ["birefringence: PBE, of the electrons alone, at long wavelengths; in size", "refractive index: PBE, of the electrons alone, at long wavelengths"], "in_general": "Perturbation theory gives the electronic permittivity and, except in most magnets, the Born charges. Where it can't take the ground state's functional, another stands in. Harmonic vibrations give the ions' part. Against measurements, r²SCAN's electronic permittivity was typically 5% off (HSE06's 2%), at worst 31% high or 66% low, and the top frequency 3%. Across 120 crystals, r²SCAN's static permittivity was typically 4% off below 20, and 21% above. Our DFT code gives the electrons' response and force constants. A repeat uses VASP. Our own scripts take slopes where runs give only forces or Berry phases, impose symmetry and sum rules, find the modes, and apply Gonze and Lee's formulas.", "caveats": ["Our PAW files hold the 4f electrons of Pr in the core, as those of a trivalent ion, so its 4f moments and levels are left out unless a method treats that shell by name."]}, "notes": ["Our DFT code calculated the response to a field and the vibrations at Γ by perturbation theory in PBE, for the relaxed crystal."], "caution": "Some of these results are doubtful; see the notes after them.", "values": {"electronic_permittivity": 3.21, "static_permittivity": null, "refractive_index": 1.792, "birefringence": 0.039, "lowest_optical_vibration_at_Γ_in_cm⁻¹": -22, "highest_vibration_at_Γ_without_the_longitudinal_shift_in_cm⁻¹": 1302, "highest_vibration_at_Γ_with_the_longitudinal_shift_in_cm⁻¹": 1313}, "structure": {"cell": {"a": 8.204, "b": 16.16, "c": 3.643, "beta": 101.4}, "sites": [["Ca", "4b", 0, 0.1138, 0], ["Ca", "4b", 0.1267, 0.3193, 0.3371], ["Pr", "2a", 0.3548, 0, 0.6686], ["B", "2a", 0.7392, 0, 0.3758], ["B", "4b", 0.3099, 0.1959, 0.755], ["O", "2a", 0.1756, 0, 0.0868], ["O", "2a", 0.5664, 0, 0.281], ["O", "4b", 0.1564, 0.8301, 0.5568], ["O", "4b", 0.3242, 0.4253, 0.4231], ["O", "4b", 0.3213, 0.2711, 0.9397], ["O", "4b", 0.4509, 0.1469, 0.7626]], "relaxed_in": "PBE", "starting_structure": "a measured one from the Crystallography Open Database"}, "notes_on_the_results": {"notes": ["Electronic permittivity ε∞, with the ions held: 3.25 along b, and from 3.12 to 3.27 in the plane of a and c, with a mean of 3.21. Well below the gap and above the vibrations, the mean gives a refractive index of 1.792, and the birefringence is 0.039.", "Born charges in e, as means over directions, with their range over an element's sites: Ca +2.41 to +2.47, Pr +3.84, B +1.89 to +2.08, O −2.40 to −1.85.", "The static permittivity is too unsure to count as a result. A polar vibration, at 22i cm⁻¹, is too near zero to tell whether the crystal would distort, since for such a vibration a real frequency under 26 cm⁻¹ can't be told from an imaginary one. From the electrons and the real vibrations alone, the static permittivity would be 15.9 along b, and from 9.69 to 11.5 in the plane of a and c, with a mean of 12.4.", "Optical vibrations at Γ, without the longitudinal shift, run from 22i to 1302 cm⁻¹, and number 51. The lowest one's kinetic energy is 53% O, 24% Pr and 23% Ca, and the highest one's 71% B and 29% O. With the field that a long polar wave brings, the highest frequency in any direction is 1313 cm⁻¹.", "By site, the lowest vibration's kinetic energy is 24% Pr, 22% O3, 15% Ca2 and 15% O5."], "on_the_method": {"caveats": ["The static permittivity is too unsure to count as a result. A polar vibration, at 22i cm⁻¹, is too near zero to tell whether the crystal would distort, since for such a vibration a real frequency under 26 cm⁻¹ can't be told from an imaginary one."]}}, "run_times": {"this_calculation": ["Our DFT code, PBE DFPT Γ-point phonons, permittivity and Born charges with their ground state (18 atoms, 48 k-points): 2.6 min on 16 vCPUs (AMD EPYC)."]}}